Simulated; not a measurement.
{"formula": "CaMnBr4", "space_group": "C2/m", "property": "magnetocrystalline anisotropy and orbital moments", "method": {"name": "r²SCAN with spin–orbit coupling, in the projected form, by second variation", "program": "dft", "known_error": "On insulators with first-row d³ or high-spin d⁵ ions in our tests, it missed the measured anisotropy by up to 0.35 meV per magnetic atom. On eight of those in the DFT code, second variation missed by up to 0.13 meV, which was half of that crystal's measured value, and gave the wrong sign for one with a tiny anisotropy. r²SCAN has no unique form for spins that can tilt. On 60 random magnets with small cells, in the DFT code but with older PAW data and coarser k-meshes, the spin–orbit part in its multicollinear form, which we trust less, differed from the projected form's by a median of 21%, and had the other sign for 6. In the projected form, second variation came within 10% of self-consistent runs for 56 of the 58 of those that had both."}, "notes": ["These values belong to the calculated collinear order, which may well not be the real one, and another order would have others.", "The anisotropy is for 0 K, and includes the dipolar energy. We haven't tested the orbital moments against measurements.", "An element's sites are numbered as they come in the structure.", "The remaining notes are on the crystal's structure and ground state.", "In our tests on five chlorides and bromides, the gap in r²SCAN with a U was up to 1.5 eV too narrow.", "r²SCAN+U+rVV10 can choose the wrong magnetic order, or give one to a crystal that really has none."], "structure": {"cell": {"a": 14.383, "b": 4.029, "c": 7.002, "beta": 119.35}, "sites": [["Ca", "2a", 0, 0, 0], ["Mn", "2d", 0, 0.5, 0.5], ["Br", "4i", 0.1219, 0, 0.4722], ["Br", "4i", 0.3758, 0, 0.0606]], "relaxed_in": "r²SCAN+U+rVV10 (U = 1.7 eV on Mn)", "starting_structure": "a calculated one from the Alexandria database"}, "values": {"anisotropy_constant_MJ_per_m3": 0.028, "anisotropy_energy_meV_per_magnetic_atom": 0.031, "easy_axis": "b", "hard_axis": "[0.17 0 1]", "direction_is_clear_of_the_known_error": false, "orbital_moments_μB": {"spins along b": {"Mn": 0.012}, "spins along [301]": {"Mn": 0.013}}}, "ground_state": {"method": "r²SCAN+U+rVV10", "program": "dft", "energy_above_hull_meV_per_atom": 15, "magnetic_order": "antiferromagnetic"}, "notes_on_the_results": {"notes": ["In the calculated order, spins are parallel out to 4.03 Å, and opposed in all of the Mn–Mn pairs at 7.00 Å and in none at 7.45 Å. The real crystal's pattern can be another.", "Spin–orbit coupling is added to the collinear state by second variation. In r²SCAN the spin moments within atomic spheres are Mn ±4.53, Br1 ±0.05 μB. This calculation leaves out the U, so its moments and gap differ from the ground state's. Without spin–orbit coupling, and on a rough k-mesh, the gap is about 3.2 eV.", "The easiest direction comes out as b. Spins along [301] cost 0.0307 meV per magnetic atom more, and along [0.17 0 1], the hardest, 0.1189. The barrier between the first two is K = 0.0278 MJ/m³. K is less than semilocal functionals usually miss by in an insulator, so which direction is easier isn't settled.", "In meV per magnetic atom, the energy along [301] less that along b is made of −0.040 from spin–orbit coupling in second variation and +0.071 from the dipolar fields between the atoms (without a sample's shape). Half the change in each element's spin–orbit energy is Ca +0.000, Mn −0.020, Br −0.019. That splits what two elements cause together equally between them, and would add up to the first part if second order were exact.", "Orbital moments are means over a site's atoms, projected on orthogonalised (Löwdin) atomic orbitals, in second variation, and positive where parallel to the atom's spin.", "The dipolar part is summed over the spin density of the run without spin–orbit coupling. It leaves out each atom's field on itself, taking an atom to be all the points that lie nearest to it. With touching spheres as the atoms, it would be +0.070 meV per magnetic atom, in place of +0.071.", "In its projected form, r²SCAN sees the spin density only along the direction that is being tested, so a tilt of the spins away from that direction has no exchange field.", "The finest k-mesh has 288 points, with a smearing of 0.05 eV. The directions are compared by their free energies at that smearing. The PAW data and the cutoff, of 528 eV, are the defaults of the DFT code."]}, "run_times": {"this_property": ["r²SCAN single point (12 atoms, 36 k-points, spin-polarised): 12 s on 4 vCPUs (Intel Xeon).", "NumPy and SciPy, dipolar sum over the spin density: 6 s on 4 vCPUs (Intel Xeon).", "r²SCAN single point with force-theorem magnetic anisotropy, continued from the converged state, 2 runs (12 atoms, 36 k-points, spin-polarised): 36 s and 2.0 min (288-point k-mesh for the non-self-consistent bands) on 4 vCPUs (Intel Xeon).", "Together these used 11 vCPU-minutes."]}}